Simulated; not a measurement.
{"formula": "GaHfSbO6", "space_group": "P4_2nm", "property": "electric field gradients and quadrupole couplings", "method": {"name": "r²SCAN", "program": "dft", "known_error": "In our tests on 74 crystals, 83 quadrupole couplings of various elements lay typically 10% from the measured ones, and within 25% four times in five, though small ones can be far off."}, "notes": ["The gradients are for atoms at rest. Vzz is the tensor's principal value of largest size. A coupling is the size of eQVzz/h, for the isotope's tabulated quadrupole moment Q (Stone, IAEA, INDC(NDS)-0833, 2021). A site's number counts its element's sites in the structure's order.", "Spin–orbit coupling is left out, which can move the gradients at and beside Hf and Sb. In our tests it moved some heavy elements' by next to nothing, and Bi's in Bi₂Se₃ by over half.", "The remaining notes are on the crystal's structure and ground state.", "The gap in r²SCAN is typically 20 to 30% too narrow, by our tests."], "caution": "Some of these results are doubtful; see the notes after them.", "structure": {"cell": {"a": 4.693, "c": 9.307}, "sites": [["Ga", "2a", 0, 0, 0], ["Hf", "2a", 0, 0, 0.3317], ["Sb", "2a", 0, 0, 0.6669], ["O", "4c", 0.1878, 0.1878, 0.8328], ["O", "4c", 0.1988, 0.1988, 0.5064], ["O", "4c", 0.2002, 0.2002, 0.1621]], "relaxed_in": "r²SCAN", "starting_structure": "a calculated one from the Alexandria database"}, "values": {"sites": {"Ga": {"Vzz_1e21_V_per_m2": 1.7, "asymmetry": 0.75, "isotope": "69Ga", "quadrupole_coupling_size_MHz": 7.05, "highest_NQR_line_MHz": 3.84}, "Hf": {"Vzz_1e21_V_per_m2": 18.1, "asymmetry": 0.38, "isotope": "177Hf", "quadrupole_coupling_size_MHz": 1474, "highest_NQR_line_MHz": 311}, "Sb": {"Vzz_1e21_V_per_m2": -4.08, "asymmetry": 0.24, "Vzz_axis": "along c", "isotope": "121Sb", "quadrupole_coupling_size_MHz": 53.6, "highest_NQR_line_MHz": 15.9}, "O1": {"Vzz_1e21_V_per_m2": 7.98, "asymmetry": 0.9, "isotope": "17O", "quadrupole_coupling_size_MHz": 4.94, "highest_NQR_line_MHz": 1.33}, "O2": {"Vzz_1e21_V_per_m2": 9.3, "asymmetry": 0.79, "isotope": "17O", "quadrupole_coupling_size_MHz": 5.76, "highest_NQR_line_MHz": 1.58}, "O3": {"Vzz_1e21_V_per_m2": 9.22, "asymmetry": 0.69, "isotope": "17O", "quadrupole_coupling_size_MHz": 5.71, "highest_NQR_line_MHz": 1.59}}}, "ground_state": {"method": "r²SCAN", "program": "dft", "energy_above_hull_meV_per_atom": 35, "magnetic_order": "none"}, "notes_on_the_results": {"notes": ["By Löwdin's projections, Sb's p orbital along the axis of Vzz holds 0.57 electrons, and the two across it 0.58 each on average. These counts move charge from anions to cations, so they compare only between sites with like neighbours, and to about 0.03 electron. In our tests an imbalance of under 0.2 electron followed the gradient poorly.", "Where the asymmetry is near 1, Vzz's sign and axis say little."]}, "run_times": {"this_property": ["r²SCAN single point with electric field gradients (18 atoms, 192 k-points): 22 s on 4 vCPUs (AMD EPYC).", "r²SCAN single point (18 atoms, 192 k-points): 29 s on 4 vCPUs (AMD EPYC).", "Together these used 3.4 vCPU-minutes."]}}